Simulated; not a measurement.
{"formula": "Rb3Cr2Cl7", "space_group": "I4/mmm", "property": "orbital make-up of the electronic states", "method": {"name": "r²SCAN+U+rVV10 (U = 1 eV on Cr), with Löwdin's projections of the states", "program": "our DFT code", "known_error": "In our tests on eleven compounds of Cr to Ni, VASP's U, which acts on other orbitals than our DFT code's, gave the d states 1 to 9 points more of the valence edge, in one made the lowest empty state another band's, and moved the d states' centre up by up to 0.4 eV and the anion's p down by up to 0.6 in the five where those were compared, while another choice of orbitals often changes a share by 10 to 60% of itself."}, "notes": ["Our DFT code projects the states on free atoms' orbitals, made orthogonal by Löwdin's method, and our own script averages over energy, so counts and shares are approximate.", "A shell's centre is the mean energy of the middle 80% of its filled states, over all its element's atoms, and its marks are the means around their 10% and 90% points. Its count includes its share of the bonds, so a formally empty shell has one too.", "Energies are from the Fermi level, and states are counted down to −17 eV. A shell may have gaps between its marks, so its centre is a mean and needn't be a level. Weight in a distant band can pull a mark far out, and the centre too.", "The U lowers the filled states of the shell that it acts on and raises the empty ones, so these figures depend on its size.", "Densities of states are of both spins, and are converged to about 5%, except beside narrow peaks and in dips. Those at the Fermi level are averaged over about 0.1 eV, so beside a steep edge they take in its tail.", "The empty d shell of Rb isn't projected on, though those of Ca, Sr and Ba are. So the other atoms' figures take in part of that weight, and can read up to about a fifth higher than they would beside one of those three.", "The rest of the states lies in shells that aren't named, such as most elements' outer s, or in no orbital, as between the atoms. Most metals' empty p shells aren't projected on, so their neighbours' counts and shares take in part of that weight.", "These states are calculated without spin–orbit coupling, which would split Rb 4p.", "The remaining notes are on the crystal's structure and ground state.", "r²SCAN+U+rVV10 can choose the wrong magnetic order, or give one to a crystal that really has none."], "caution": "The crystal's structure or ground state is in some doubt; see the notes after the results.", "values": {"filled_shells": {"Rb 4p": {"electrons_per_atom": 6.0, "centre_eV": -11.29, "lower_mark_eV": -11.4, "upper_mark_eV": -11.2}, "Cr 3d": {"electrons_per_atom": 4.6, "centre_eV": -2.55, "lower_mark_eV": -5.5, "upper_mark_eV": -0.6}, "Cl 3p": {"electrons_per_atom": 5.6, "centre_eV": -4.22, "lower_mark_eV": -5.8, "upper_mark_eV": -3.1}}, "states_at_the_fermi_level_per_eV_per_atom": 0.15, "mean_states_per_eV_per_atom_in_ranges_from_the_fermi_level": {"−1.5 to 0 eV": 0.11, "−0.3 to 0 eV": 0.19, "0 to 0.3 eV": 0.13, "0 to 1.5 eV": 0.11}, "shares_at_the_fermi_level_percent": {"Cr 3d": 72, "Cl 3p": 19, "the rest": 9}, "states_at_the_fermi_level_per_eV_per_atom_of_its_element": {"Cr 3d": 0.65, "Cl 3p": 0.05}}, "structure": {"cell": {"a": 4.94, "c": 25.901}, "sites": [["Rb", "2a", 0, 0, 0], ["Rb", "4e", 0, 0, 0.1823], ["Cr", "4e", 0, 0, 0.4036], ["Cl", "2b", 0, 0, 0.5], ["Cl", "4e", 0, 0, 0.3074], ["Cl", "8g", 0, 0.5, 0.0942]], "relaxed_in": "r²SCAN+U+rVV10 (U = 1 eV on Cr)", "starting_structure": "a calculated one from the Alexandria database"}, "ground_state": {"method": "r²SCAN+U+rVV10", "program": "our DFT code", "energy_above_hull_meV_per_atom": 9, "magnetic_order": "ferromagnetic", "kind_of_order_is_decided_in_this_method": false}, "notes_on_the_results": {"notes": ["Within 1.5 eV of the Fermi level the density of states, per eV and atom and averaged over about 0.1 eV, is highest (0.21) at −0.70 eV. It stays above half of that from −0.88 to +0.53 eV. Unaveraged, it is under 0.002, as in a gap or a very light band, from about −1.55 to −1.05 eV.", "The remaining notes are on the crystal's structure and ground state.", "The magnetic order is undecided, since the lowest states are too close to rank with confidence.", "The Cr ions lie on a symmetry axis and, by a rough count from the net moment, may have their d level partly filled, and no run started from a Jahn–Teller distortion that alternates from ion to ion. So r²SCAN+U+rVV10 could have missed a gap that needs such a distortion, or an order of the orbitals or charges.", "The electrons with a U may settle in several states, and this is the lowest that a search found in this cell.", "The crystal comes out as a metal with its U, which suits insulators: a U favours moments, and an order of charges or orbitals that would open a gap can be missed."]}, "run_times": {"this_property": ["Our DFT code, r²SCAN+U+rVV10 single point with density of states (12 atoms, 8×8×8 k-mesh, 14×14×14 k-mesh for the density of states, spin-polarised): 1.7 min on 16 vCPUs (Intel Xeon)."]}}